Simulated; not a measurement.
{"formula": "Bi12CoO20", "space_group": "I23", "property": "magnetocrystalline anisotropy and orbital moments", "method": {"name": "r²SCAN with spin–orbit coupling, by second variation with a local stand-in for r²SCAN's exchange–correlation kernel in the spins' response", "program": "dft", "known_error": "We haven't tested its orbital moments against measurements."}, "notes": ["These values belong to the calculated collinear order, which may well not be the real one, and another order would have others.", "The crystal and its order are cubic, so to second order in the coupling no direction is favoured. The fourth-order constant that is left isn't calculated.", "Orbital moments are means over a site's atoms, within atomic spheres, in second variation, and positive where parallel to the atom's spin.", "The finest k-mesh has 27 points, with 280 empty bands and a smearing of 0.05 eV.", "An element's sites are numbered as they come in the structure.", "The remaining notes are on the crystal's structure and ground state.", "In our tests on oxides, the gap in r²SCAN with a U missed measured ones by 0.5 eV on average, and was about as often too wide as too narrow.", "r²SCAN+U can choose the wrong magnetic order, or give one to a crystal that really has none."], "caution": "The crystal's structure or ground state is in some doubt; see the notes after the results.", "structure": {"cell": {"a": 10.189}, "sites": [["Bi", "24f", 0.0164, 0.1765, 0.6817], ["Co", "2a", 0, 0, 0], ["O", "8c", 0.1023, 0.1023, 0.1023], ["O", "8c", 0.3043, 0.3043, 0.3043], ["O", "24f", 0.012, 0.3671, 0.2519]], "relaxed_in": "r²SCAN+U (U = 2.3 eV on Co)", "starting_structure": "a calculated one from the Materials Project"}, "values": {"anisotropy_constant_MJ_per_m3": null, "spin_magnetisation_T": 0.11, "orbital_moments_μB": {"spins along a": {"Co": 0.035, "O1": 0.002}}}, "ground_state": {"method": "r²SCAN+U", "program": "dft", "energy_above_hull_meV_per_atom": 14, "magnetic_order": "ferromagnetic", "kind_of_order_is_decided_in_this_method": false}, "notes_on_the_results": {"notes": ["Spin–orbit coupling is added to the collinear state by second variation. In r²SCAN the spin moments within atomic spheres are Co 2.93, O1 0.36 μB. This calculation leaves out the U, so its moments and gap differ from the ground state's. Without spin–orbit coupling, and on a rough k-mesh, the gap is about 1.3 eV.", "The remaining notes are on the crystal's structure and ground state.", "The magnetic order is undecided, since the lowest states are too close to rank with confidence. The spins lie 8.8 Å or more apart and hardly couple, so they would be paramagnetic at all but the lowest temperatures.", "The gap depends on the order: in r²SCAN+U and on the same k-points, another state, with opposed spins and no net moment, has a gap that is 0.12 eV wider."]}, "run_times": {"this_property": ["r²SCAN single point with force-theorem magnetic anisotropy (33 atoms, 3×3×3 k-mesh, spin-polarised): 68 s on 16 vCPUs (AMD EPYC)."]}}